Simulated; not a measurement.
{"formula": "Co3Al", "space_group": "Fm-3m", "property": "magnetocrystalline anisotropy and orbital moments", "method": {"name": "r²SCAN with spin–orbit coupling, by second variation with a local stand-in for r²SCAN's exchange–correlation kernel in the spins' response", "program": "dft", "known_error": "We haven't tested its orbital moments against measurements."}, "notes": ["Orbital moments are means over a site's atoms, within atomic spheres, in second variation, and positive where parallel to the atom's spin.", "The finest k-mesh has 1,024 points, with 39 empty bands and a smearing of 0.1 eV.", "An element's sites are numbered as they come in the structure.", "The remaining notes are on the crystal's structure and ground state.", "r²SCAN puts the magnetic metals Cr, Fe and Co too low in energy beside many of their compounds, so one that has been made can seem unstable, most of all where that element is among its competing phases.", "r²SCAN can give a metal moments that are too large, or that the real one lacks, and can choose the wrong order."], "caution": "The crystal's structure or ground state is in some doubt; see the notes after the results.", "values": {"anisotropy_constant_MJ_per_m3": null, "spin_magnetisation_T": 1.25, "orbital_moments_μB": {"spins along a": {"Co1": 0.092, "Co2": 0.043}}}, "structure": {"cell": {"a": 5.656}, "sites": [["Co", "4a", 0, 0, 0], ["Co", "8c", 0.25, 0.25, 0.25], ["Al", "4b", 0.5, 0.5, 0.5]], "relaxed_in": "r²SCAN", "starting_structure": "a calculated one from the Alexandria database"}, "ground_state": {"method": "r²SCAN", "program": "dft", "energy_above_hull_meV_per_atom": 43, "magnetic_order": "ferromagnetic"}, "notes_on_the_results": {"notes": ["Spin–orbit coupling is added to the collinear state by second variation. In r²SCAN the spin moments within atomic spheres are Co1 2.09, Co2 1.58, Al −0.06 μB.", "The crystal and its order are cubic, so to second order in the coupling no direction is favoured. The fourth-order constant that is left isn't calculated. In a metal it is usually some hundredths of a MJ/m³, but can be much more where an atom has a large orbital moment.", "The remaining notes are on the crystal's structure and ground state.", "Learned potentials relaxed some other structures of this formula and put them higher, and DFT didn't calculate them, so one may still be lower."]}, "run_times": {"this_property": ["r²SCAN single point with force-theorem magnetic anisotropy (4 atoms, 1,024 k-points, spin-polarised): 18 s on 4 vCPUs (AMD EPYC)."]}}